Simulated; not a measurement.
{"formula": "LaCuP2", "space_group": "P4/nmm", "property": "Bader charges", "method": {"name": "r²SCAN, with Bader's analysis of the density", "program": "our DFT code", "known_error": "In our tests on over 100 crystals, our DFT code's and VASP's mean charges of an element differed by 0.01 e in the median, and by about 0.3 e at most, in perchlorates, where our DFT code's match a calculation with all the electrons."}, "notes": ["Sites are numbered by element in the order of the structure's list, and are given only where an element's atoms differ by 0.05 e or more.", "A Bader charge is not an oxidation state: in a salt it's usually smaller, and in an alloy it also counts how the atoms share the space.", "Our own script averages the atoms' charges, and gives any maximum of the density on a bond between two like atoms of a non-metal or metalloid to those atoms.", "Electrons between the atoms, as in an electride, count as an atom's unless the density has a maximum there."], "values": {"mean_charges_e": {"La": 1.62, "Cu": 0.21, "P": -0.91}, "charges_of_unlike_sites_e": {"P1": -0.66, "P2": -1.17}, "mean_basin_volumes_Å3": {"La": 20.5, "Cu": 12.0, "P": 21.7}}, "structure": {"origin_choice": 2, "cell": {"a": 3.843, "c": 10.289}, "sites": [["La", "2c", 0.25, 0.25, 0.2651], ["Cu", "2a", 0.75, 0.25, 0], ["P", "2b", 0.75, 0.25, 0.5], ["P", "2c", 0.25, 0.25, 0.8637]], "relaxed_in": "r²SCAN", "starting_structure": "a calculated one from the Alexandria database"}, "ground_state": {"method": "r²SCAN", "program": "our DFT code", "energy_above_hull_meV_per_atom": 41, "magnetic_order": "none"}, "notes_on_the_results": {"notes": ["The remaining notes are on the crystal's structure and ground state.", "The crystal lies 41 meV per atom above another structure of this formula, one built by analogy in space group Pnma."]}, "run_times": {"this_property": ["Our DFT code, r²SCAN single point with Bader charges (8 atoms, 588 k-points): 22 s on 4 vCPUs (AMD EPYC)."]}}